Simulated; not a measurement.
{"fragment": "Ni(PF3)4", "formula": "NiP4F12", "face": "Ni₂Al₃(10-11)", "about": "Part of a network of reactions for the thermal atomic layer deposition of Ni2Al3 on itself. The slab was cut from the crystal at rev-vdW-DF2's lattice (a = 4.023, c = 4.895 Å), and is 8.5 Å thick, with its lowest 56% of atoms held and Al outermost. In rev-vdW-DF2 it had the lowest surface energy of 27 endings of 9 low-index faces that aren't polar, each in its smallest cell, at chemical potentials midway between those of the film's equilibria with its two neighbouring solids. In rev-vdW-DF2's tests of this slab with Cl, CO and an adatom, a finer k-mesh than the energies' moved an energy of adsorption by up to 0.01 eV (0.9%), a wider cell (where the site was the same) by 0.01 eV (0.9%), and more held layers by 0.04 eV (2.9%), where the percentages are of those energies' mean size.", "method": "Plane-wave PAW DFT. rev-vdW-DF2 made the structures and vibrations, from starts that learned potentials proposed, and r²SCAN+rVV10, optB88-vdW and RPBE are single points on those structures. optB88-vdW is close kin to rev-vdW-DF2, so their agreement shows little, and RPBE has no dispersion, so it binds large fragments too weakly. A star marks what is adsorbed. Each fragment is alone in its cell on a clean face, where a film that grows is crowded and rough. Energies are electronic, with no zero-point energy unless they say so. The slab is Al96Ni48, with its lowest 80 atoms held, in a cell of 1.93 nm² by 30 Å, with a dipole correction. Its k-mesh is 2×2 shifted for structures and 3×3 for energies, which are extrapolated from a Gaussian smearing of 0.2 eV. Each energy had a search for lower electronic states. rev-vdW-DF2's also tested for a magnet, and the other methods have spin only where it found one. Free molecules and solids were relaxed in rev-vdW-DF2 too, in cells and meshes of their own, and each method has one cutoff for them and the slab. Atoms count as bonded within 1.22 times the sum of their covalent radii plus 0.1 Å, and hollows of different stacking aren't told apart. Wavenumbers are with the slab held still, so by the reduced mass the stretch of a bond to one of its atoms is too low, by up to about half where that atom is much the lighter.", "search": "The learned potential PET-MAD relaxed 112 starts, which were made by bringing the free molecule down onto the face, so a form that lies behind a barrier isn't among them. It then tried 96 changes to the lowest. Another learned potential relaxed 144 more starts. DFT relaxed 4 of the proposed structures. Its metal stayed off the slab. ", "known_errors": ["Against 9 binding energies of H, O and small molecules on Ru, Rh and Ir, derived from measurements, the mean absolute error was 0.33 eV (29% of the mean size) in rev-vdW-DF2, 0.49 (43%) in r²SCAN+rVV10, 0.33 (29%) in optB88-vdW and 0.29 (25%) in RPBE. In rev-vdW-DF2, all of them were too strong. RPBE's error is mostly that of NH₃ and two alkanes, which it binds too weakly or not at all. In rev-vdW-DF2, 7 differences between them of over 0.2 eV (0.61 on average) were 25% off, and 100% had the right sign. So rev-vdW-DF2 missed our pass mark (0.2 eV and 25%, with differences under 50% off and 85% right in sign). Trends between faces are barely tested. No measured case had a halogen, a precursor or a large ligand, or was on Mo or a compound.", "In all 26 whole reactions that were checked against tabulated enthalpies (of metal halides, carbonyls and RuO₄), all four methods put the way from the gaseous precursor to the film too far uphill, by a mean 1.6 to 1.9 eV a molecule (47% to 57% of the mean size). Their spread doesn't show this error, and how it's shared among the steps is unknown.", "A random 75 early fragments were searched again, about three times as hard and from another seed. In rev-vdW-DF2 that found a state over 0.1 eV lower (3% of a mean formation energy) in 6 of them, by at most 0.8 eV. The larger ones among them had had about 50 to 65 starts on PET-MAD, where later ones have 112."], "adsorption_energy_eV": {"reaction": "Ni(PF3)4(g) → Ni(PF3)4*", "rev-vdW-DF2": -0.5, "r²SCAN+rVV10": -0.57, "optB88-vdW": -0.68, "RPBE": 0.2, "range": "0.88 eV, 181% of their mean size (0.18 eV without RPBE)", "signs": "differ, but only by RPBE's"}, "formation_energy_eV": {"reaction": "Ni(solid) + 12 HF(g) + 4 PH3(g) → Ni(PF3)4* + 12 H2(g)", "rev-vdW-DF2": -8.02, "r²SCAN+rVV10": -8.8, "optB88-vdW": -8.73, "RPBE": -5.31, "range": "3.49 eV, 45% of their mean size (0.78 eV without RPBE)", "signs": "agree"}, "desorption": {"about": "Whole, by detailed balance with an ideal gas, assuming that every collision sticks with no barrier, on 15 sites a nm². It may react sooner. The adsorbate's atoms vibrate harmonically on a rigid slab, with imaginary modes and those under 50 cm⁻¹ raised to that, which understates the entropy of what is loosely bound.", "°C": [200, 300, 400], "rev-vdW-DF2_zero_point_change_on_adsorbing_eV": 0.01, "free_energy_of_adsorption_at_10_Pa_eV": {"rev-vdW-DF2": [0.8, 1.06, 1.32], "r²SCAN+rVV10": [0.74, 1.0, 1.25], "optB88-vdW": [0.63, 0.89, 1.14]}, "log10_rate_constant_per_s": {"rev-vdW-DF2": [12.2, 12.9, 13.4], "r²SCAN+rVV10": [11.5, 12.3, 12.9], "optB88-vdW": [10.3, 11.4, 12.1], "range": [1.9, 1.5, 1.3]}, "unbound_at_this_structure_or_too_weakly_bound_for_a_rate_in": ["RPBE"]}, "in_rev-vdW-DF2": {"bonded": "no bond to the slab", "bonds_to_the_slab_Å": "none, and the nearest contact is 3.19 Å", "own_bonds_Å": {"Ni1–P3": 2.1, "F2–P3": 1.58, "P3–F4": 1.58, "P3–F5": 1.58, "Ni1–P7": 2.1, "F6–P7": 1.58, "P7–F8": 1.58, "P7–F9": 1.58, "Ni1–P11": 2.1, "F10–P11": 1.58, "P11–F12": 1.58, "P11–F13": 1.58, "Ni1–P15": 2.1, "F14–P15": 1.58, "P15–F16": 1.58, "P15–F17": 1.59}, "bader_charge_e": -0.17, "bader_charges_e": {"Ni1": -0.01, "F2": -0.79, "P3": 2.39, "F4": -0.79, "F5": -0.79, "F6": -0.82, "P7": 2.36, "F8": -0.81, "F9": -0.79, "F10": -0.79, "P11": 2.35, "F12": -0.81, "F13": -0.81, "F14": -0.79, "P15": 2.36, "F16": -0.81, "F17": -0.82}, "work_function_eV": {"clean": 3.88, "with_it": 3.83}, "largest_move_of_a_slab_atom_Å": 0.03, "wavenumbers_cm-1": "8 11 14 19 24 25 26 35 41 42 51 51 57 58 63 151 152 153 186 200 201 202 203 203 309 314 315 332 334 342 351 352 354 361 361 479 479 482 496 781 786 803 806 812 812 820 828 838 841 845 887", "structure_Å": "Ni1 0.00 0.00 4.75; F2 1.34 0.47 7.60; P3 0.06 -0.06 6.85; F4 -1.03 0.73 7.68; F5 -0.07 -1.46 7.58; F6 -0.77 2.67 3.15; P7 0.22 2.01 4.19; F8 1.58 2.52 3.57; F9 0.07 3.10 5.32; F10 2.53 -1.85 5.14; P11 1.59 -1.18 4.06; F12 1.31 -2.49 3.21; F13 2.73 -0.57 3.15; F14 -2.97 -0.92 5.27; P15 -1.86 -0.77 4.16; F16 -1.96 -2.23 3.55; F17 -2.74 -0.02 3.08"}, "run_times": ["a search for a fragment's poses with the learned potential PET-MAD (161 atoms): 2,134 s on 16 vCPUs (Intel Xeon).", "relaxations with a learned potential, and not DFT (161 atoms): 32 s on one shared H100.", "rev-vdW-DF2 relaxation of a slab, 5 runs (144 to 161 atoms): 128 to 1,081 s each on 16 vCPUs (AMD EPYC, Intel Xeon).", "a run of the DFT code that needed more memory, 2 runs (144 to 161 atoms): 248 to 572 s each on 16 vCPUs (AMD EPYC, Intel Xeon).", "rev-vdW-DF2 single point on a slab, with a search for lower electronic states, 2 runs (144 to 161 atoms): 382 to 515 s each on 32 vCPUs (AMD EPYC).", "r²SCAN+rVV10 single point on a slab, with a search for lower electronic states, 2 runs (144 to 161 atoms): 364 to 404 s each on 16 vCPUs (AMD EPYC, Intel Xeon).", "optB88-vdW single point on a slab, with a search for lower electronic states, 2 runs (144 to 161 atoms): 181 to 301 s each on 16 vCPUs (Intel Xeon).", "RPBE single point on a slab, with a search for lower electronic states, 2 runs (144 to 161 atoms): 107 to 268 s each on 16 vCPUs (AMD EPYC, Intel Xeon).", "rev-vdW-DF2 single point on a slab, with a search for lower electronic states (144 atoms): 91 s on 16 vCPUs (Intel Xeon).", "rev-vdW-DF2 force constants of an adsorbate by finite differences in the DFT code, 3 runs (161 atoms): 1,170 to 3,945 s each on 16 vCPUs (AMD EPYC, Intel Xeon)."]}